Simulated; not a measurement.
{"formula": "CaCd2As2", "space_group": "P-3m1", "property": "effective masses", "method": {"name": "r²SCAN without spin–orbit coupling or phonons, as the bare bands' conductivity masses, averaged over each edge's carriers at 300 K", "program": "The DFT code and BoltzTraP2 26.3.1", "known_error": "In our tests against HSE06 with spin–orbit coupling, r²SCAN's mean masses were 8% off for the electrons of 12 semiconductors and 13% off for the holes of nine, which were mostly too light."}, "notes": ["A carrier's mass is the harmonic mean over directions.", "The distance to the next band is the least at one k-point, among the states within 0.1 eV of the edge.", "Spin–orbit coupling splits a degenerate valence top, and can make the holes' density-of-states mass lighter."], "values": {"electron_mass_mₑ": 0.099, "electron_masses_by_direction_mₑ": {"in the ab plane": 0.079, "along c": 0.2}, "electron_density_of_states_mass_mₑ": 0.096, "effective_density_of_conduction_states_at_300_K_per_cm3": 7.5e+17, "conduction_bottom_at": "Γ", "distance_to_the_next_conduction_band_eV": 0.28, "hole_mass_mₑ": 0.39, "hole_masses_by_direction_mₑ": {"in the ab plane": 0.34, "along c": 0.58}, "hole_density_of_states_mass_mₑ": 0.75, "effective_density_of_valence_states_at_300_K_per_cm3": 1.6e+19, "valence_top_at": "Γ", "distance_to_the_next_valence_band_eV": 0.0}, "structure": {"cell": {"a": 4.408, "c": 7.195}, "sites": [["Ca", "1a", 0, 0, 0], ["Cd", "2d", "1/3", "2/3", 0.3662], ["As", "2d", "1/3", "2/3", 0.7625]], "relaxed_in": "r²SCAN", "starting_structure": "a measured one from the Crystallography Open Database"}, "ground_state": {"method": "r²SCAN", "program": "dft", "energy_above_hull_meV_per_atom": 0, "magnetic_order": "none"}, "notes_on_the_results": {"notes": ["Two bands meet at the valence top.", "The remaining notes are on the crystal's structure and ground state.", "At its size, the gap in r²SCAN is typically 20 to 40% too narrow, by our tests, and can be under half the real one."]}, "run_times": {"this_property": ["r²SCAN single point with band energies, 7 runs (5 atoms, 240 k-points): from 8 s (bands at 1 k-point) to 32 s (bands at 320 k-points) on 4 vCPUs, summing to 2.4 min.", "BoltzTraP2, band interpolation and Boltzmann transport (5 atoms, 5 bands, 625 irreducible k-points): 25 s on 4 vCPUs (Intel Xeon).", "Together these used 11 vCPU-minutes."]}}